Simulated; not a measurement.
{"formula": "Cs3In2Cl9", "space_group": "R-3c", "property": "spin–orbit splittings at the band edges", "method": {"name": "r²SCAN with spin–orbit coupling", "program": "dft", "known_error": "In our tests on 11 semiconductors with no atom heavier than tellurium, r²SCAN's split-off energies were typically 5% under the measured ones (in Carrier and Wei, arXiv:cond-mat/0403409), while its gaps are usually too narrow, and its spin splittings have had only one test against measurement (Sakano et al., arXiv:1205.3005)."}, "notes": ["The bands, and so the gap, were made self-consistent with spin–orbit coupling, with no atom moved.", "The crystal has an inversion, which with time reversal keeps every level twofold, so no band's spins are split.", "The remaining notes are on the crystal's structure and ground state.", "The gap of a halide in r²SCAN+rVV10 is typically 25 to 35% too narrow, by our tests."], "values": {"r²SCAN_gap_without_the_coupling_eV": 4.13, "r²SCAN_gap_with_the_coupling_eV": 4.13, "valence_top_at": "Γ", "conduction_bottom_at": "Γ", "valence_spin_splitting_meV": 0, "valence_spin_splitting_coefficient_α_eV_Å": 0, "conduction_spin_splitting_meV": 0, "conduction_spin_splitting_coefficient_α_eV_Å": 0}, "structure": {"cell": {"a": 12.637, "c": 18.01}, "sites": [["Cs", "18e", 0.3398, 0, 0.25], ["In", "12c", 0, 0, 0.1505], ["Cl", "18e", 0.8456, 0, 0.25], ["Cl", "36f", 0.0036, 0.1733, 0.4117]], "relaxed_in": "r²SCAN+rVV10", "starting_structure": "a measured one from the Crystallography Open Database"}, "ground_state": {"method": "r²SCAN+rVV10", "program": "dft", "energy_above_hull_meV_per_atom": 0, "magnetic_order": "none"}, "notes_on_the_results": {"notes": ["Without the coupling, neither edge is a threefold level that lies clear of the other bands, so no split-off energy is given."]}, "run_times": {"this_property": ["r²SCAN single point (28 atoms, 3×3×3 k-mesh): 18 s on 4 vCPUs (AMD EPYC).", "r²SCAN single point (28 atoms, 50 k-points): 9 s on 16 vCPUs (AMD EPYC).", "r²SCAN single point with band energies, 2 runs (28 atoms, 3×3×3 k-mesh): 13 s (bands at 11 k-points) and 16 s (bands at 24 k-points) on 16 vCPUs (AMD EPYC).", "r²SCAN+SOC single point with band energies (28 atoms, 3×3×3 k-mesh, with a search for the band edges over many further k-points): 30 s on 16 vCPUs (AMD EPYC).", "Together these used 19 vCPU-minutes."]}}